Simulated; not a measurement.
{"property": "XPS core-level shifts at a defect", "host": "4H-SiC", "formula": "SiC", "space_group": "P6_3mc", "defect": "Mg on a site of Si next to an interstitial F", "symbol": "Mg_Si–F_i(-1)", "charge": -1, "series": ["Core-level shifts of Mg in 4H-SiC", "Core-level shifts of F in 4H-SiC", "Core-level shifts of the host's atoms around a guest on a site of Si next to an interstitial F in 4H-SiC"], "method": "Every value is calculated by DFT, and not measured, in the plane-wave PAW program VASP 6.6.1. The cell has 160 sites, on a lattice from r²SCAN in our DFT code, with one mean-value k-point, a cutoff of 410 eV and the PAW files C, F, Mg_GW and Si_GW. The start is the lowest state of this charge in an earlier search of many sites, shapes and spins, in r²SCAN and HSE06. Its relaxation is in the meta-GGA r²SCAN, as a closed shell. That state's bonds, charges and core levels are used to choose at most three atoms, within 5.5 Å of the defect. On that structure, r²SCAN, the screened hybrid HSE06 and the GGA PBEsol give each one's binding energy as the difference of two total energies (ΔSCF), without and with a whole core hole. Its electron leaves the cell, the valence electrons relax, and the atoms and the other core electrons are held. The hole has no spin, and there is no spin–orbit coupling. Such an energy holds a constant of the PAW file, so only its shift is given, from a reference in the same supercell. Our own code aligns each cell with the perfect one by its far atoms' core levels, and takes out the potential of a charged defect's images, as Kumagai and Oba's point charges (Phys. Rev. B 89, 195205) in the crystal's calculated static permittivity. Bader charges are from critic2, with the smooth valence density summed in the whole density's basins, so they can differ from all-electron ones. The warm-ups start from neutral atoms' density, which in a charged cell draws a harmless warning from VASP's mixer (BRMIX).", "definitions": "A positive shift is to a higher binding energy. It's that between two peaks of one sample, with one Fermi level, in the limit of few defects. A defect that moves the Fermi level also moves all the peaks together, which isn't counted. A charged defect's own potential is counted, with no screening by free carriers or by a nearby defect of the other sign. The initial-state part is from the Kohn–Sham core level in the ground state, and the screening part is the rest, which is negative where the electrons screen the hole better than at the reference. The final state is the one that an SCF with a closed shell reached, and there are no satellites, widths or intensities. Few atoms lie beside a dilute defect, so a shift doesn't show that its peak could be seen. A small v is a vacancy.", "lab_check": "This method missed its lab check, whose mark was a mean miss of 25%. On 36 shifts of a host's atom with one or two known bonds changed, r²SCAN's mean miss was 0.63 eV, or 56% of the measured shifts' mean size (59% in HSE06 and 52% in PBEsol). Of the 34 that were measured at 0.3 eV or more, it gave 33 the right sign and 1 almost no shift, but it gave the smaller shift of Si–H in silicon the wrong sign. All are lines of O, C, Si, Ge or As, so no metal's line was checked, and none was measured at a lone defect in a bulk crystal. They are of the same bond at a surface, at an interface or in a film, where its strain, screening and charge differ. Our shift was too large in 13 of the 14 where our defect was charged (mostly O–H), and too small in 15 of the 22 where it was neutral. On 6 shifts between two forms of a guest, mostly in heavily doped or implanted samples, r²SCAN's mean miss was 2.55 eV (89%), with every sign right. Most of that miss is from two shifts in SiO₂ between forms of opposite charge, which it made about 2.5 times too large.", "known_error": "In our tests in r²SCAN, a cell about twice as large moved 35 shifts at 16 charged defects by a mean 0.02 eV (1.5% of their mean size) and at most 0.08, and 12 shifts at 6 neutral ones by a mean 0.04 eV (6%) and at most 0.15, at a deep defect in silicon. A cutoff of 600 eV with harder PAW files for the light elements moved 20 shifts by a mean 0.01 eV (0.7%). Like atoms' core levels in the perfect cells differ by up to 0.04 eV, and mostly by under 0.01, so a shift of under 0.1 eV means little. Searching 61 defects again, with three times the random moves, found a lower state at 7 of their 183 stable charges (4%).", "notes": ["In our test on one pair of gas molecules, the frozen core of this PAW file for Mg made the Mg 2p shift 13% larger than all-electron ΔSCF's in PySCF."], "lines": [{"line": "Mg 2p", "atom": "Mg1", "which": "the defect's own Mg", "neighbours_in_r²SCAN": "1 F at 1.77 Å, 4 C at 2.02 to 2.32 Å and 3 Si at 2.57 to 2.59 Å", "Bader_charge_in_r²SCAN_e": 1.58, "against": "the line of Mg_Si(-2) in the same crystal", "shift_eV": {"r²SCAN": 0.92, "HSE06": 0.94, "PBEsol": 0.89}, "agreement_between_methods": "The three methods agree on the sign. They span 0.05 eV, or 5% of their mean size.", "parts_in_r²SCAN_eV": {"initial_state": 0.86, "screening": 0.06}, "alignment_and_images_included_in_r²SCAN_eV": 0.37, "reference_sites_in_r²SCAN": [{"neighbours": "4 C at 2.08 to 2.10 Å", "Bader_charge_e": 1.56}]}, {"line": "F 1s", "atom": "F2", "which": "the defect's own F", "neighbours_in_r²SCAN": "1 C at 1.44 Å and 1 Mg at 1.77 Å", "Bader_charge_in_r²SCAN_e": -0.75, "against": "the line of F_C(+1) in the same crystal", "shift_eV": {"r²SCAN": -1.38, "HSE06": -1.34, "PBEsol": -1.22}, "agreement_between_methods": "The three methods agree on the sign. They span 0.16 eV, or 12% of their mean size.", "parts_in_r²SCAN_eV": {"initial_state": -1.49, "screening": 0.11}, "alignment_and_images_included_in_r²SCAN_eV": -0.67, "reference_sites_in_r²SCAN": [{"neighbours": "2 Si at 1.79 to 1.80 Å", "Bader_charge_e": -0.99}]}, {"line": "C 1s", "atom": "C3", "which": "the C whose bonds the defect changes most, or one of several such, which is on or near a site of its own, 1.4 Å from the nearest part of the defect", "neighbours_in_r²SCAN": "1 F at 1.44 Å and 3 Si at 1.87 to 1.88 Å", "Bader_charge_in_r²SCAN_e": -1.5, "against": "the line of C on the same kind of site in the perfect crystal", "shift_eV": {"r²SCAN": 1.68, "HSE06": 1.76, "PBEsol": 1.57}, "shift_from_the_mean_line_of_all_its_sites_eV": {"r²SCAN": 1.71, "HSE06": 1.78, "PBEsol": 1.6}, "agreement_between_methods": "The three methods agree on the sign. They span 0.19 eV, or 11% of their mean size.", "parts_in_r²SCAN_eV": {"initial_state": 1.37, "screening": 0.31}, "alignment_and_images_included_in_r²SCAN_eV": -0.33, "reference_sites_in_r²SCAN": [{"share": 0.5, "neighbours": "4 Si at 1.88 to 1.90 Å", "Bader_charge_e": -2.73, "shift_from_the_mean_eV": -0.03}, {"is_this_atom's": true, "share": 0.5, "neighbours": "4 Si at 1.89 Å", "Bader_charge_e": -2.73, "shift_from_the_mean_eV": 0.03}]}], "structure_in_r²SCAN": {"shape": "One Mg lies 0.81 Å from a 4-fold site of Si, with 1 F at 1.77 Å, 4 C at 2.02 to 2.32 Å and 3 Si at 2.57 to 2.59 Å. One F lies between the sites, with 1 C at 1.44 Å and 1 Mg at 1.77 Å. Those two atoms are 1.77 Å apart. The site of Si that holds F and Mg is of kind 1 of 2, which has 4 C at 1.88 to 1.89 Å in the perfect crystal.", "largest_force_eV_per_Å": 0.02, "triplet_above_the_closed_shell_at_this_structure_and_k_point_eV": 2.42, "nearest_and_most_shifted_atoms": {"columns": "atom, x, y and z (Å from the defect's middle), Bader charge (e), and initial-state shift (eV; C 1s, F 1s, Mg 2p and Si 2p) from its own site in the perfect crystal, or for one of the defect's own atoms from its reference", "rows": ["Mg1 -0.159 0.089 -0.867 +1.58 +0.86", "F2 0.159 -0.089 0.867 -0.75 -1.49", "C3 -0.145 0.081 2.261 -1.50 +1.37", "C4 -1.913 1.096 -0.808 -2.76 -1.66", "C5 -0.166 -1.972 -0.852 -2.74 -1.83", "C6 1.631 1.124 -0.850 -2.74 -1.81", "Si7 1.451 -0.838 2.618 +2.75 -0.25", "C8 -0.159 0.088 -3.186 -2.74 -0.11", "Si9 -1.785 1.024 -2.627 +2.72 -0.57", "Si10 1.475 1.030 -2.640 +2.73 -0.67", "Si11 -0.160 -1.797 -2.643 +2.73 -0.68", "Si12 -0.158 1.929 2.543 +2.73 -0.31", "Si13 -1.753 -0.831 2.536 +2.74 -0.31", "C14 1.376 -2.556 1.834 -2.71 -0.19", "C15 2.905 0.086 1.840 -2.71 -0.18", "Si16 1.359 -2.581 -0.093 +2.75 -0.63", "Si17 1.405 2.745 -0.099 +2.75 -0.64", "Si18 -1.682 -2.594 -0.106 +2.75 -0.64"]}, "references": {"F_C(+1)": "One F lies 0.86 Å from a 4-fold site of C, with 2 Si at 1.79 to 1.80 Å. The site of C that holds F is of kind 2 of 2, which has 4 Si at 1.89 Å in the perfect crystal.", "Mg_Si(-2)": "One Mg lies on a 4-fold site of Si, with 4 C at 2.08 to 2.10 Å. The site of Si that holds Mg is of kind 1 of 2, which has 4 C at 1.88 to 1.89 Å in the perfect crystal."}, "primitive_cell_Å": ["3.0779 0.0000 0.0000", "-1.5390 2.6655 0.0000", "0.0000 0.0000 10.0772"], "supercell_matrix": [[0, 4, 0], [2, -1, -1], [-5, -2, 0]], "nearest_image_Å": 12.3}, "run_times": ["r²SCAN relaxation in VASP, with core levels and a triplet's single point, 3 runs (160 to 161 atoms): 424 to 731 s each on 16 vCPUs (AMD EPYC).", "r²SCAN relaxation of the perfect cell in VASP, with core levels and Bader charges (160 atoms): 369 s on 16 vCPUs (AMD EPYC).", "r²SCAN single point in VASP, and its Bader charges in critic2, 4 runs (160 to 161 atoms): 179 to 228 s each on 16 vCPUs (AMD EPYC).", "r²SCAN single points without a core hole and with each, in VASP, from a semilocal warm-up, 4 runs (160 to 161 atoms): 423 to 1,396 s each on 16 vCPUs (AMD EPYC).", "HSE06 single point without a core hole, in VASP, from a semilocal warm-up, 4 runs (160 to 161 atoms): 336 to 671 s each on 16 vCPUs (AMD EPYC, Intel Xeon).", "HSE06 single point with a core hole, in VASP, from a semilocal warm-up, 7 runs (160 to 161 atoms): 594 to 1,021 s each on 16 vCPUs (AMD EPYC, Intel Xeon).", "PBEsol single points without a core hole and with each, in VASP, from a semilocal warm-up, 4 runs (160 to 161 atoms): 136 to 292 s each on 16 vCPUs (AMD EPYC, Intel Xeon).", "PBEsol single point without a core hole, in VASP, from a semilocal warm-up (160 atoms): 72 s on 16 vCPUs (AMD EPYC)."]}